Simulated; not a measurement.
{"formula": "NaErCl4", "space_group": "P2/c", "property": "surface energy and band edges", "of": {"face": "(0 1 0)", "termination": "2 Cl, with Na at 0.18 Å beneath it as cut"}, "method": {"name": "r²SCAN+rVV10 on a slab, with HSE06 for the band edges that are marked so", "program": "our DFT code", "known_error": "In our tests on ten faces, ionisation energies were on average 0.4 eV off in HSE06 and 0.8 in r²SCAN, and up to 1.1 and 1.7 too low (MgO), and seven faces' affinities 0.3 and 0.4 eV off on average, and up to 0.9 and 1.2; the surface energy is untested."}, "notes": ["The cut breaks 9.6 Na–Cl (2.76 Å) bonds per nm², for the two new faces together.", "The band edges leave out the 4f levels of Er, which may really lie in the gap and set the ionisation energy or the affinity.", "The slab is bare and stoichiometric. A learned potential (PET-OMat) chose its cut and starting positions, from which r²SCAN+rVV10 relaxed it, with its middle held. A reconstruction may have been missed.", "The remaining notes are on the crystal's structure and ground state.", "Er is calculated as trivalent, with its 4f electrons held in the core, so their moment and levels are left out. Its PAW file is pslibrary's, regenerated with an added f projector that was set by agreement with VASP.", "The gap in r²SCAN+rVV10 is usually too narrow, but the 4f levels that are left out, above all Pr's and Tb's, can really lie inside a wide gap, and make the real one narrower still."], "structure": {"cell": {"a": 6.23, "b": 7.557, "c": 6.673, "beta": 91.43}, "sites": [["Na", "2e", 0, 0.1447, 0.25], ["Er", "2f", 0.5, 0.6568, 0.25], ["Cl", "4g", 0.2476, 0.1209, 0.59], ["Cl", "4g", 0.2693, 0.3958, 0.0699]], "relaxed_in": "r²SCAN+rVV10", "starting_structure": "a calculated one from the Materials Project", "slab": {"atoms": 36, "thickness_A": 22.7, "surface_cell": {"a": 6.23, "b": 6.67, "gamma": 91.4}}}, "values": {"surface_energy_J_per_m2": 0.25, "ionisation_energy_eV": 7.7, "electron_affinity_eV": 2.35, "ionisation_energy_hse06_eV": 8.3, "electron_affinity_hse06_eV": 2.06, "gap_at_face_eV": 5.36, "tensile_surface_stress_averaged_over_directions_N_per_m": 0.3, "outer_atoms_move_out_from_slab_middle_A": {"Cl": 0.03}}, "ground_state": {"method": "r²SCAN+rVV10", "program": "our DFT code", "energy_above_hull_meV_per_atom": 3, "magnetic_order_without_4f_moments": "none"}, "run_times": {"this_property": ["The learned potential PET-OMat, first guess at the structure, which DFT may not use (12 atoms): 7 s on 4 vCPUs (AMD EPYC).", "The learned potential PET-OMat, screening and relaxations of candidate slabs, 3 runs (at most 128 atoms): from 54 s (1 face) to 5.3 min (14 faces) on 16 vCPUs (AMD EPYC), summing to 7.3 min.", "Our DFT code, r²SCAN+rVV10 relaxation in a fixed cell, 6 runs (cell with vacuum): from 21 s (24 atoms, 9 k-points, 6 steps) to 76 s (60 atoms, 6 k-points, 6 steps) on 16 vCPUs (Intel Xeon), summing to 3.8 min.", "Our DFT code, r²SCAN+rVV10 single point, 7 runs (cell with vacuum): from 11 s (24 atoms, 12 k-points) to 36 s (36 atoms, 4 k-points) on 16 vCPUs, summing to 2.6 min.", "Our DFT code, r²SCAN+rVV10 single point, 5 runs: from 12 s (12 atoms, 36 k-points) to 28 s (24 atoms, 4 k-points, cell with vacuum) on 4 vCPUs (Intel Xeon), summing to 93 s.", "Our DFT code, r²SCAN+rVV10 single point with band energies, 3 runs (cell with vacuum): from 40 s (36 atoms, 9 k-points, bands at 20 k-points) to 1.8 min (60 atoms, 9 k-points, bands at 17 k-points) on 16 vCPUs (Intel Xeon), summing to 3.1 min.", "Our DFT code, r²SCAN+rVV10 single point with band energies, 2 runs (12 atoms, bands at 1 k-point): 9 s (3×3×3 k-mesh) and 9 s (24 k-points) on 4 vCPUs (Intel Xeon).", "Our DFT code, HSE06 single point with band energies (12 atoms, 3×3×3 k-mesh, bands at 3 k-points): 64 s on 16 vCPUs (Intel Xeon).", "Our DFT code, HSE06 single point, 3 runs (4 k-points, cell with vacuum): from 2.6 min (24 atoms) to 14 min (36 atoms) on 16 vCPUs (Intel Xeon), summing to 28 min.", "Together these used 12 vCPU-hours.", "These runs were for 3 cuts of its faces together."]}}